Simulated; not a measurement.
{"formula": "Ba6Pt2Br3Cl", "space_group": "C2/m", "property": "orbital make-up of the electronic states", "method": {"name": "r²SCAN+rVV10, with Löwdin's projections of the states", "program": "our DFT code", "known_error": "In our tests on 61 crystals, our DFT code and VASP agreed within 0.05 eV on a centre and 1 point on a share nine times in ten, but another choice of orbitals often changes a share by 10 to 60% of itself, and typically moves a centre by 0.1 eV, or by 0.3 for an early metal's d and 0.7 for a metal's p."}, "notes": ["Our DFT code projects the states on free atoms' orbitals, made orthogonal by Löwdin's method, and our own script averages over energy, so counts and shares are approximate.", "A shell's centre is the mean energy of the middle 80% of its filled states, over all its element's atoms, and its marks are the means around their 10% and 90% points. Its count includes its share of the bonds, so a formally empty shell has one too.", "Energies are from the Fermi level, and states are counted down to −12 eV, or −17 for Ba 5p, Br 4p and Cl 3p. A shell may have gaps between its marks, so its centre is a mean and needn't be a level. Weight in a distant band can pull a mark far out, and the centre too.", "Densities of states are of both spins, and are converged to about 5%, except beside narrow peaks and in dips. Those at the Fermi level are averaged over about 0.1 eV, so beside a steep edge they take in its tail.", "The rest of the states lies in shells that aren't named, such as most elements' outer s, or in no orbital, as between the atoms. Most metals' empty p shells aren't projected on, so their neighbours' counts and shares take in part of that weight.", "The empty d shell of Ba is projected on for the shares, and not for the counts.", "The d shell of Ba is wide enough to take in part of the neighbours' states, so its weight at the Fermi level can be too high.", "These states are calculated without spin–orbit coupling, which would split Ba 5p, Br 4p and Pt 5d."], "structure": {"cell": {"a": 20.611, "b": 4.492, "c": 9.675, "beta": 107.36}, "sites": [["Ba", "4i", 0.1701, 0, 0.6144], ["Ba", "4i", 0.176, 0, 0.0634], ["Ba", "4i", 0.4852, 0, 0.2479], ["Pt", "4i", 0.3339, 0, 0.1704], ["Br", "2a", 0, 0, 0], ["Br", "4i", 0.3438, 0, 0.6645], ["Cl", "2c", 0, 0, 0.5]], "relaxed_in": "r²SCAN+rVV10", "starting_structure": "a calculated one from the Alexandria database"}, "values": {"filled_shells": {"Ba 5p": {"electrons_per_atom": 5.9, "centre_eV": -14.64, "lower_mark_eV": -15.1, "upper_mark_eV": -14.1}, "Pt 5d": {"electrons_per_atom": 9.5, "centre_eV": -3.22, "lower_mark_eV": -3.5, "upper_mark_eV": -3.0}, "Br 4p": {"electrons_per_atom": 5.8, "centre_eV": -5.89, "lower_mark_eV": -6.3, "upper_mark_eV": -5.6}, "Cl 3p": {"electrons_per_atom": 5.8, "centre_eV": -6.76, "lower_mark_eV": -6.9, "upper_mark_eV": -6.4}}, "states_at_the_fermi_level_per_eV_per_atom": 0.43, "mean_states_per_eV_per_atom_in_ranges_from_the_fermi_level": {"−1.5 to 0 eV": 0.22, "−0.3 to 0 eV": 0.56, "0 to 0.3 eV": 0.54, "0 to 1.5 eV": 0.8}, "shares_at_the_fermi_level_percent": {"Ba 5d": 74, "Br 4p": 3, "Pt 5d": 2, "the rest": 21}, "states_at_the_fermi_level_per_eV_per_atom_of_its_element": {"Ba 5d": 0.64, "Pt 5d": 0.049, "Br 4p": 0.05, "Cl 3p": 0.026}}, "ground_state": {"method": "r²SCAN+rVV10", "program": "our DFT code", "energy_above_hull_meV_per_atom": 33, "magnetic_order": "none"}, "notes_on_the_results": {"notes": ["Within 1.5 eV of the Fermi level the density of states, per eV and atom and averaged over about 0.1 eV, is highest (0.95) at +1.30 eV. Unaveraged, it is under 0.002, as in a gap or a very light band, from about −2.87 to −0.92 eV."]}, "run_times": {"this_property": ["Our DFT code, r²SCAN+rVV10 single point with density of states, 2 runs (12 atoms, 256 k-points, 1,575-point k-mesh for the density of states): 70 s to 2.4 min each on 16 vCPUs.", "Of these, the runs added for the analysis of the shells (methods run: r²SCAN+rVV10) used 39 vCPU-minutes.", "Of these, the runs added for the analysis of the Fermi level (methods run: r²SCAN+rVV10) used 19 vCPU-minutes.", "A calculation may also rest on runs that weren't added for it."]}}